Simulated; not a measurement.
{"formula": "C4H14CdCl4N2", "space_group": "P2_1/c", "property": "band gap", "method": {"name": "HSE06, without phonons or spin–orbit coupling, but for the values that name the coupling", "program": "dft", "known_error": "In our tests on ten ionic halides to which it gave 4 to 6 eV, HSE06 was 1.1 to 2.6 eV narrower than the measured band gap."}, "notes": ["Coordinates of k are in the reciprocal axes of the conventional cell."], "values": {"band_gap_eV": 4.89, "gap_type": "indirect", "valence_top_at": "zone-boundary point k = (0.5, 0, 0)", "conduction_bottom_at": "Γ", "least_direct_gap_eV": 4.93, "least_direct_gap_at": "Γ", "band_gap_with_spin_orbit_eV": 4.88}, "structure": {"cell": {"a": 9.315, "b": 7.538, "c": 7.639, "beta": 102.44}, "sites": [["N", "4e", 0.2275, 0.0337, 0.567], ["H", "4e", 0.1587, 0.4626, 0.1552], ["H", "4e", 0.1696, -0.0228, 0.4502], ["H", "4e", 0.2512, 0.165, 0.5439], ["H", "4e", 0.3197, 0.7051, 0.168], ["H", "4e", 0.4135, 0.5145, 0.2701], ["H", "4e", 0.4041, 0.6405, 0.8864], ["H", "4e", 0.4532, 0.1864, 0.4281], ["Cd", "2a", 0, 0, 0], ["C", "4e", 0.3608, 0.5746, 0.1426], ["C", "4e", 0.4637, 0.5877, 0.0149], ["Cl", "4e", 0.0361, 0.7384, 0.7678], ["Cl", "4e", 0.2735, 0.0519, 0.0604]], "relaxed_in": "r²SCAN+rVV10", "starting_structure": "a measured one from the Crystallography Open Database"}, "ground_state": {"method": "r²SCAN+rVV10", "program": "dft", "energy_above_hull_meV_per_atom": 48, "band_gap_eV": 4.12, "magnetic_order": "none"}, "notes_on_the_results": {"notes": ["The gap with spin–orbit coupling is HSE06's, less the 0.01 eV that the coupling takes from the gap in r²SCAN on this structure."]}, "run_times": {"this_property": ["HSE06 single point with band energies (50 atoms, 12 k-points, bands at 7 k-points): 37 s on 16 vCPUs (AMD EPYC).", "r²SCAN single point, 2 runs (50 atoms): 8 s (3×3×3 k-mesh) and 12 s (80 k-points) on 16 vCPUs (AMD EPYC).", "r²SCAN single point with band energies, 2 runs (50 atoms, 3×3×3 k-mesh): 14 s (bands at 35 k-points) and 20 s (bands at 73 k-points) on 16 vCPUs (AMD EPYC).", "r²SCAN+SOC single point with band energies (50 atoms, 3×3×3 k-mesh, with a search for the band edges over many further k-points): 26 s on 16 vCPUs (AMD EPYC).", "Together these used 31 vCPU-minutes.", "Of these, the runs added for a study of the band edges with spin–orbit coupling (methods run: r²SCAN, r²SCAN+SOC) used 21 vCPU-minutes.", "A calculation may also rest on runs that weren't added for it."]}}